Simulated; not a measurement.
{"formula": "SrZnNpO5", "space_group": "C2/c", "property": "magnetic ground state among collinear orders", "method": {"name": "r²SCAN+U (U = 1 eV on Np)", "program": "dft", "known_error": "Our tests don't give its error for the magnetic order of a compound of Np or Pu, and it can choose the wrong order, or give one to a crystal that really has none."}, "notes": ["The moments are spins alone, and a site's is that within a sphere whose radius is about 0.4 of its atom's shortest bond.", "A label such as O2 counts that element's sites, in the structure's order.", "The values with spin–orbit coupling rest on a further run, with no atom moved and the spins started along c. All the others leave it out. A small change in an actinide's spin doesn't show that the coupling matters little.", "The moments on neptunium are the spins alone, without the orbital moment, which opposes the spin and is usually as large or larger. The real moments on neptunium, and their order, may be quite different, or they may vanish.", "With spin–orbit coupling a gap in r²SCAN+U is usually too narrow, so it needn't be nearer the real one than the gap without."], "caution": "Some of these results are doubtful; see the notes after them.", "values": {"magnetic_order": "antiferromagnetic", "kind_of_order_is_decided_in_this_method": true, "net_moment_μB_per_formula_unit": 0.0, "site_moments_μB": {"Np": [1.03, -1.03], "O2": [0.05, -0.05], "O3": [0.05, -0.05]}, "with_spin_orbit": {"sizes_of_spin_moments_μB": {"Np": 0.95}}, "without_it_on_the_same_k_points": {"sizes_of_spin_moments_μB": {"Np": 1.03}}, "list_of_orders": [{"order": "the ground state's order (spins opposed in all of the Np–Np pairs at 3.98 Å and all at 5.96 Å)", "energy_meV_per_magnetic_atom": -4.9}, {"order": "spins opposed in all of the Np–Np pairs at 3.98 Å and none at 5.96 Å", "energy_meV_per_magnetic_atom": -4.5}, {"order": "spins opposed in all of the Np–Np pairs at 3.98 Å and half at 5.96 Å", "energy_meV_per_magnetic_atom": -4.0}, {"order": "spins opposed in half of the Np–Np pairs at 3.98 Å and all at 5.96 Å", "energy_meV_per_magnetic_atom": -2.5}, {"order": "parallel spins", "energy_meV_per_magnetic_atom": 0}]}, "structure": {"cell": {"a": 7.095, "b": 9.568, "c": 7.953, "beta": 115.22}, "sites": [["Sr", "4e", 0, 0.3298, 0.25], ["Zn", "4e", 0, 0.6912, 0.25], ["Np", "4a", 0, 0, 0], ["O", "4e", 0, 0.0728, 0.25], ["O", "8f", 0.0982, 0.2014, 0.5969], ["O", "8f", 0.1998, 0.4486, 0.9094]], "relaxed_in": "r²SCAN+U (U = 1 eV on Np)", "starting_structure": "a calculated one from the Alexandria database"}, "ground_state": {"method": "r²SCAN+U", "program": "dft", "energy_above_hull_meV_per_atom": 56}, "notes_on_the_results": {"notes": ["By their coarse meshes of k-points, the list's energies can be several meV off.", "Spins are opposed in all of the Np–Np pairs at 3.98 Å. The spins form alternating (1 0 −1) layers, 3.2 Å apart. The pairs that O bridges at over 140° are Np–O–Np at 3.98 Å (141°), all opposed.", "This is the lowest state found from nine collinear starts. The list's distances and energies, per Np, are from rougher runs with fewer k-points, on the structure relaxed from parallel spins. With the full k-points, and relaxed only where that promised a gain, this state lies 4.8 meV per Np below parallel spins. Relaxing this order promised next to no gain, so its structure is the one to which the parallel start relaxed. The list leaves out further states, from −2.2 up.", "The electrons with a U may settle in several states, and this is the lowest that a search found in this cell.", "The ground state's band edges weren't searched for again with spin–orbit coupling, so its gap with that may be too wide."]}}